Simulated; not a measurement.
{"formula": "YMgFe", "space_group": "C2/m", "property": "orbital make-up of the electronic states", "method": {"name": "r²SCAN, with Löwdin's projections of the states", "program": "our DFT code", "known_error": "In our tests on 61 crystals, our DFT code and VASP agreed within 0.05 eV on a centre and 1 point on a share nine times in ten, but another choice of orbitals often changes a share by 10 to 60% of itself, and typically moves a centre by 0.1 eV, or by 0.3 for an early metal's d and 0.7 for a metal's p."}, "notes": ["Our DFT code projects the states on free atoms' orbitals, made orthogonal by Löwdin's method, and our own script averages over energy, so counts and shares are approximate.", "A shell's centre is the mean energy of the middle 80% of its filled states, over all its element's atoms, and its marks are the means around their 10% and 90% points. Its count includes its share of the bonds, so a formally empty shell has one too.", "Energies are from the Fermi level, and states are counted down to −12 eV, or −17 for Y 4d. A shell may have gaps between its marks, so its centre is a mean and needn't be a level. Weight in a distant band can pull a mark far out, and the centre too.", "Densities of states are of both spins, and are converged to about 5%, except beside narrow peaks and in dips. Those at the Fermi level are averaged over about 0.1 eV, so beside a steep edge they take in its tail.", "The rest of the states lies in shells that aren't named, such as most elements' outer s, or in no orbital, as between the atoms. Most metals' empty p shells aren't projected on, so their neighbours' counts and shares take in part of that weight.", "The d shell of Y is wide enough to take in part of the neighbours' states, so its weight in the filled states and at the Fermi level can be too high.", "The remaining notes are on the crystal's structure and ground state.", "r²SCAN puts the magnetic metals Cr, Fe and Co too low in energy beside many of their compounds, so one that has been made can seem unstable, most of all where that element is among its competing phases.", "r²SCAN can give a metal moments that are too large, or that the real one lacks, and can choose the wrong order."], "structure": {"cell": {"a": 13.077, "b": 3.782, "c": 5.483, "beta": 98.05}, "sites": [["Y", "4i", 0.1343, 0, 0.3292], ["Mg", "4i", 0.4182, 0, 0.1924], ["Fe", "4i", 0.2301, 0, 0.8738]], "relaxed_in": "r²SCAN", "starting_structure": "a calculated one from the Alexandria database"}, "values": {"filled_shells": {"Y 4d": {"electrons_per_atom": 2.4, "centre_eV": -1.56, "lower_mark_eV": -3.5, "upper_mark_eV": -0.3}, "Fe 3d": {"electrons_per_atom": 6.9, "centre_eV": -2.31, "lower_mark_eV": -3.7, "upper_mark_eV": -0.7}}, "states_at_the_fermi_level_per_eV_per_atom": 0.7, "mean_states_per_eV_per_atom_in_ranges_from_the_fermi_level": {"−1.5 to 0 eV": 0.89, "−0.3 to 0 eV": 0.59, "0 to 0.3 eV": 0.79, "0 to 1.5 eV": 0.83}, "shares_at_the_fermi_level_percent": {"Y 4d": 48, "Fe 3d": 27, "the rest": 25}, "states_at_the_fermi_level_per_eV_per_atom_of_its_element": {"Y 4d": 1.0, "Fe 3d": 0.56}}, "ground_state": {"method": "r²SCAN", "program": "our DFT code", "energy_above_hull_meV_per_atom": 157, "magnetic_order": "ferromagnetic"}, "notes_on_the_results": {"notes": ["Within 1.5 eV of the Fermi level the density of states, per eV and atom and averaged over about 0.1 eV, is highest (1.08) at −1.10 eV. Within 1.5 eV of the Fermi level it is lowest (0.57) at −0.20 eV."]}, "run_times": {"this_property": ["Our DFT code, r²SCAN single point with density of states (6 atoms, 700 k-points, 3,888-point k-mesh for the density of states, spin-polarised): 3.0 min on 16 vCPUs (Intel Xeon)."]}}